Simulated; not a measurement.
{"formula": "Mn4Ni5Si3", "space_group": "Amm2", "property": "electric field gradients and quadrupole couplings", "method": {"name": "r²SCAN", "program": "our DFT code", "known_error": "In our tests on 74 crystals, none a known magnet or with a U, 83 quadrupole couplings lay typically 10% from the measured ones, but small ones can be far off, and in four salts with nearly degenerate d orbitals Fe's Mössbauer splittings were mostly 1.6 to 3 times too large."}, "notes": ["The gradients are for atoms at rest. Vzz is the tensor's principal value of largest size. A coupling is the size of eQVzz/h, for the isotope's tabulated quadrupole moment Q (Stone, IAEA, INDC(NDS)-0833, 2021). A site's number counts its element's sites in the structure's order.", "The remaining notes are on the crystal's structure and ground state.", "r²SCAN can give a metal moments that are too large, or that the real one lacks, and can choose the wrong order.", "r²SCAN's large moments on Mn made several metals' volumes over 5% too large in our tests."], "caution": "Some of these results are doubtful; see the notes after them.", "values": {"sites": {"Mn1": {"Vzz_1e21_V_per_m2": 0.34, "asymmetry": 0.78, "Vzz_axis": "at 56° to its shortest bond (to Si)", "isotope": "55Mn", "quadrupole_coupling_size_MHz": 2.74, "highest_NQR_line_MHz": 0.752}, "Mn2": {"Vzz_1e21_V_per_m2": -2.78, "asymmetry": 0.78, "Vzz_axis": "towards a neighbouring Ni", "isotope": "55Mn", "quadrupole_coupling_size_MHz": 22.2, "highest_NQR_line_MHz": 6.09}, "Ni1": {"Vzz_1e21_V_per_m2": -2.58, "asymmetry": 0.19, "isotope": "61Ni", "quadrupole_coupling_size_MHz": 10.1, "highest_NQR_line_MHz": 5.09}, "Ni2": {"Vzz_1e21_V_per_m2": -3.21, "asymmetry": 0.47, "isotope": "61Ni", "quadrupole_coupling_size_MHz": 12.6, "highest_NQR_line_MHz": 6.52}, "Ni3": {"Vzz_1e21_V_per_m2": -4.06, "asymmetry": 0.1, "isotope": "61Ni", "quadrupole_coupling_size_MHz": 15.9, "highest_NQR_line_MHz": 7.96}, "Si1": {"Vzz_1e21_V_per_m2": -1.73, "asymmetry": 0.8}, "Si2": {"Vzz_1e21_V_per_m2": -3.14, "asymmetry": 0.25}}}, "structure": {"cell": {"a": 7.441, "b": 4.769, "c": 8.123}, "sites": [["Mn", "4c", 0.1799, 0, 0], ["Mn", "4c", 0.3111, 0, 0.3312], ["Ni", "2a", 0, 0, 0.4895], ["Ni", "4d", 0, 0.2456, 0.2476], ["Ni", "4e", 0.5, 0.2494, 0.0908], ["Si", "2b", 0.5, 0, 0.8503], ["Si", "4c", 0.2418, 0, 0.6565]], "relaxed_in": "r²SCAN", "starting_structure": "a calculated one from the Alexandria database"}, "ground_state": {"method": "r²SCAN", "program": "our DFT code", "energy_above_hull_meV_per_atom": 37, "magnetic_order": "antiferromagnetic"}, "notes_on_the_results": {"notes": ["By Löwdin's projections, Mn1's d orbitals hold 5.58 electrons, and dxy + dx²−y² − (dxz + dyz)/2 − dz² is −0.01, with z along the axis of Vzz; Mn2's d orbitals hold 5.58 electrons, and dxy + dx²−y² − (dxz + dyz)/2 − dz² is −0.01, with z along the axis of Vzz. These counts move charge from anions to cations, so they compare only between sites with like neighbours, and to about 0.03 electron. A positive imbalance makes Vzz more positive, but uneven p orbitals, which aren't counted, often outweigh it.", "The gradient at Ni1, Ni2 and Ni3 is less sure than the known error says. In our repeats of gradients over 0.3 × 10²¹ V/m² that passed our other checks, our DFT code's and VASP's sizes differed by over a quarter at 17 of 48 sites of Ni and 12 of 44 of Ir, against 4% of all others.", "At Ni1, Ni2, Ni3, Si1 and Si2, a coarser mesh of k-points may change the gradient by up to a quarter, or by 0.04 × 10²¹ V/m² where it is small.", "The gradients are those of the magnetic state, whose order, uneven filling of the orbitals or slight distortion can give a site a gradient or an asymmetry that the structure's symmetry forbids. Where it makes a site's atoms differ, the largest is given. Vzz runs from −3.21 to −2.33 at Ni2 and from −4.06 to −3.79 at Ni3. An NQR line leaves out the hyperfine field of that order, which would split it.", "Where the asymmetry is near 1, Vzz's sign and axis say little.", "The remaining notes are on the crystal's structure and ground state.", "In its magnetic order, a distortion strains the crystal by up to 0.6% and shifts atoms by up to 0.03 Å, which is averaged out in the structure that is given."]}, "run_times": {"this_property": ["Our DFT code, r²SCAN single point with electric field gradients, 2 runs (24 atoms, spin-polarised): 81 s (324 k-points) and 5.8 min (640 k-points) on 16 vCPUs.", "Our DFT code, r²SCAN single point (24 atoms, 378 k-points, spin-polarised): 5.0 min on 16 vCPUs (Intel Xeon).", "Together these used 3.3 vCPU-hours."]}}